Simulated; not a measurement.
{"material": "amorphous SiO₂/largely crystalline HfO₂ with an oxide layer of 50% Ba and 50% Y", "family": "dipole layers between amorphous silica and largely crystalline hafnia", "design": {"dopant": "Y", "codopant": "Ba", "share": 50}, "added_cations_1e14_per_cm2": {"Ba": 3.63, "Y": 3.63}, "method": "Learned potentials made this structure. NEP89 quenched the two films, and PET-MAD relaxed them, and then, with every mass set to 25 u, melted the middle of the stack at 5000 K, held it at 3200 K for 4.5 ps, cooled it to 1400 K in 9 ps and then to 100 K, and relaxed it. r²SCAN at 500 eV (PAW, Γ point, dipole correction) then relaxed it for up to 12 steps, towards 0.12 eV/Å. Atoms tagged 0 stayed where the potentials put them, and those tagged 2 moved as one body. The undoped stacks' and crystalline oxides' values were calculated beforehand in the DFT code, with the same PAW files. A threshold shift is the vacuum step of a blank, which is the same stack with a layer of HfO₂, less this stack's.", "check_against_measurements": "This method missed its check: for six elements, differences between mean shifts were 0.32 V off, where 0.25 was allowed and predicting no change gives 0.44. That supports a large change's direction, and not its size. The other quantities are unchecked. No measured shift was compared for Ba. Measured with Y alone, in other stacks: −0.14 V for 0.1 nm of its oxide, and −0.22 V for 0.7 nm (Zheng et al., IEEE Transactions on Electron Devices, 2022).", "limits": "There is no silicon channel, gate metal or fixed charge, and the layer was put at the interface by hand. The potentials have no explicit long-range electrostatics. PET-MAD's energies favour large dipoles more than r²SCAN's do, so it probably exaggerates differences between layers. The slab's free faces can set its gap. The melt's height is fixed by an assumed volume for each oxide, which the added thickness mostly repeats.", "note": "This is one small glass. Its step scatters from glass to glass by 0.6 to 1.2 V, depending on the layer, so only the mean of many is a prediction. A state's shares are as the DFT code divides it among the atoms, and another division would give other shares.", "zero_of_the_shifts": "The blank only adds HfO₂ to HfO₂, which should shift nothing, yet its vacuum step lies 0.26 ± 0.05 V from that of the stack with no layer, for an unknown cause. So the zero of these shifts is unsure by about that much, and those from the blank were mostly more negative than the measured ones.", "threshold_shift_of_all_cells_V": {"mean": -1.091, "standard_error": 0.063, "cells": 128, "mean_from_the_stack_with_no_layer": -0.827}, "r2SCAN": {"vacuum_step_hafnia_less_silica_eV": -0.013, "slab_gap_eV": 3.956, "highest_filled_state_shares": {"O": 0.95, "Si": 0.01, "Hf": 0.03, "Ba": 0.01, "Y": 0.0}, "lowest_empty_state_shares": {"O": 0.65, "Si": 0.27, "Hf": 0.01, "Ba": 0.02, "Y": 0.04}, "threshold_shift_V": -1.546, "largest_force_left_eV_per_angstrom": 0.192, "dopants": {"Ba": {"effective_coordination_number": 4.7, "oxygen_bond_angstrom": 2.685, "share_of_its_oxygens_on_Si": 0.26, "share_of_its_oxygens_on_Hf": 0.74}, "Y": {"effective_coordination_number": 5.15, "oxygen_bond_angstrom": 2.246, "share_of_its_oxygens_on_Si": 0.17, "share_of_its_oxygens_on_Hf": 0.78}}, "Si_O_Si_bridges": 46, "oxygens_on_one_Si": 4, "O_O_bonds": 0}, "structure_from_the_learned_potentials": {"cell_angstrom": [10.5, 10.5, 30.0], "elements": "O O Si O O O O Si Si O O Si O O O Si O O Si Si Si O O Si O O O Si O O Si Si O O O O O Si Si O O O Si Si O O Si O O Si O O O O O O O O O Si O Si Si O O O O Si Si O O Si O Hf O Hf O Hf Hf O O Hf Hf O O O O Hf O O O O O O O Hf O Hf O Hf O Hf O O Hf O O Hf O O O Hf O Hf O O O O O Hf O O O Hf O O O O Hf Hf O Hf Hf Hf O O O Hf O O O O O Hf O Ba Ba O Y O O O Y O O O O Y Ba O Ba Y", "tags": "011101000101001110010010000011001100010010101110111010100001101011110111112211121121222211222112111112122111222222221111121112121221121222211222111111111111111111", "positions_angstrom": [[2.293, 9.936, 7.466], [8.01, 0.501, 9.954], [5.214, 7.328, 12.398], [2.805, 5.144, 11.356], [10.026, 10.475, 7.672], [9.523, 6.405, 12.568], [7.614, 9.796, 6.363], [3.198, 8.731, 6.872], [0.568, 2.601, 8.939], [5.528, 0.193, 10.874], [9.346, 1.275, 5.575], [5.462, 10.371, 12.445], [1.461, 1.271, 8.947], [9.196, 4.045, 5.706], [5.556, 3.009, 12.712], [6.339, 5.953, 10.035], [2.908, 7.913, 15.422], [6.15, 9.936, 8.518], [1.002, 10.329, 8.366], [6.777, 3.614, 11.854], [3.392, 6.002, 7.748], [3.493, 7.612, 8.025], [7.556, 4.71, 12.774], [0.441, 7.893, 6.072], [5.853, 1.203, 6.557], [0.282, 7.858, 7.713], [1.754, 5.787, 7.815], [6.083, 5.442, 7.014], [7.78, 6.397, 10.665], [4.735, 8.868, 12.668], [0.398, 6.431, 8.524], [9.341, 2.633, 6.495], [6.203, 4.401, 10.544], [3.731, 2.807, 10.819], [2.081, 8.043, 5.8], [0.166, 2.857, 7.397], [4.703, 9.292, 6.39], [3.028, 4.116, 10.103], [6.062, 10.117, 6.902], [10.09, 9.16, 5.49], [2.993, 3.061, 13.428], [6.029, 2.026, 9.017], [2.561, 5.91, 12.809], [9.2, 10.286, 6.266], [0.826, 9.581, 9.813], [1.542, 3.734, 9.57], [0.47, 9.977, 11.358], [9.614, 5.577, 7.928], [10.006, 0.793, 11.623], [4.01, 2.456, 12.414], [9.712, 2.598, 9.808], [6.267, 6.156, 8.457], [4.117, 6.428, 13.186], [4.55, 5.86, 6.547], [4.203, 0.846, 12.917], [10.116, 6.56, 5.56], [7.469, 5.895, 6.24], [5.995, 3.833, 7.018], [8.076, 2.392, 7.475], [6.43, 0.557, 9.619], [6.764, 10.47, 13.28], [9.087, 5.544, 6.351], [8.901, 1.58, 10.744], [3.85, 4.76, 8.718], [6.788, 7.171, 12.967], [1.618, 7.191, 12.309], [5.257, 6.892, 10.832], [0.146, 7.198, 11.637], [6.465, 2.39, 7.5], [7.877, 2.472, 11.612], [0.286, 6.599, 10.122], [7.952, 6.195, 12.27], [6.493, 4.757, 20.903], [8.364, 0.627, 20.418], [4.712, 0.629, 22.5], [8.204, 1.89, 24.079], [8.364, 7.393, 18.675], [1.244, 6.138, 20.351], [1.806, 1.058, 17.204], [6.45, 3.042, 24.508], [1.683, 0.7, 15.243], [6.481, 8.617, 18.921], [9.95, 4.476, 22.977], [1.669, 10.094, 12.373], [4.711, 5.878, 22.494], [9.957, 0.6, 24.453], [1.201, 0.634, 22.496], [4.706, 7.138, 24.076], [2.724, 9.9, 17.548], [8.119, 1.902, 18.834], [9.96, 8.291, 24.506], [8.207, 8.606, 22.693], [4.709, 8.605, 22.688], [6.658, 10.096, 20.836], [1.292, 7.711, 18.487], [4.705, 1.891, 24.079], [9.968, 1.98, 20.686], [4.758, 5.858, 20.315], [6.641, 7.881, 16.86], [8.216, 6.025, 20.362], [4.946, 9.835, 18.862], [1.202, 1.891, 24.078], [3.227, 2.514, 16.994], [1.201, 3.358, 22.686], [1.203, 7.142, 24.073], [2.741, 10.043, 20.677], [4.625, 7.262, 18.549], [10.017, 8.676, 18.888], [6.461, 0.6, 24.451], [4.704, 3.352, 22.684], [2.954, 5.849, 24.438], [9.957, 9.728, 22.98], [8.2, 5.884, 22.496], [2.953, 4.472, 22.974], [8.202, 3.357, 22.688], [1.196, 5.882, 22.493], [6.438, 7.229, 20.377], [2.92, 4.666, 20.758], [8.177, 9.888, 18.774], [7.919, 6.169, 17.037], [2.971, 5.39, 16.857], [2.954, 8.288, 24.504], [1.058, 4.921, 18.695], [2.873, 3.995, 18.347], [0.415, 0.132, 18.67], [6.455, 5.849, 24.452], [9.885, 4.746, 20.85], [6.454, 8.29, 24.51], [3.217, 8.769, 19.106], [6.46, 9.724, 22.982], [8.212, 0.633, 22.497], [1.096, 0.854, 20.431], [8.986, 0.73, 17.296], [6.453, 4.475, 22.978], [9.722, 9.356, 16.824], [9.952, 3.042, 24.506], [2.954, 0.599, 24.446], [8.206, 7.138, 24.08], [2.953, 3.04, 24.504], [4.705, 4.401, 18.885], [6.355, 5.246, 16.132], [1.206, 8.608, 22.682], [9.951, 5.85, 24.448], [2.957, 9.724, 22.979], [8.246, 4.898, 18.594], [8.25, 9.101, 14.699], [0.757, 2.997, 14.361], [1.763, 5.4, 14.094], [9.841, 3.44, 19.039], [9.954, 9.849, 20.8], [10.442, 2.188, 17.054], [10.036, 7.238, 20.445], [2.724, 9.723, 14.15], [10.028, 8.689, 11.769], [9.58, 6.286, 16.032], [2.987, 7.194, 20.496], [7.715, 0.992, 15.907], [4.677, 6.717, 16.396], [4.83, 1.565, 20.151], [2.053, 2.188, 19.269], [5.737, 2.749, 15.802], [1.307, 6.645, 16.268]]}, "structure_after_r2SCAN": {"cell_angstrom": [10.5, 10.5, 30.0], "elements": "O O Si O O O O Si Si O O Si O O O Si O O Si Si Si O O Si O O O Si O O Si Si O O O O O Si Si O O O Si Si O O Si O O Si O O O O O O O O O Si O Si Si O O O O Si Si O O Si O Hf O Hf O Hf Hf O O Hf Hf O O O O Hf O O O O O O O Hf O Hf O Hf O Hf O O Hf O O Hf O O O Hf O Hf O O O O O Hf O O O Hf O O O O Hf Hf O Hf Hf Hf O O O Hf O O O O O Hf O Ba Ba O Y O O O Y O O O O Y Ba O Ba Y", "tags": "011101000101001110010010000011001100010010101110111010100001101011110111112211121121222211222112111112122111222222221111121112121221121222211222111111111111111111", "positions_angstrom": [[2.293, 9.936, 7.466], [8.018, 0.5, 9.918], [5.324, 7.447, 12.298], [2.903, 5.217, 11.238], [10.026, 10.475, 7.672], [9.613, 6.33, 12.503], [7.614, 9.796, 6.363], [3.198, 8.731, 6.872], [0.568, 2.601, 8.939], [5.564, 0.236, 10.888], [9.346, 1.275, 5.575], [5.46, 10.486, 12.473], [1.461, 1.271, 8.947], [9.196, 4.045, 5.706], [5.524, 3.096, 12.686], [6.394, 5.993, 10.027], [3.216, 8.162, 15.122], [6.15, 9.936, 8.518], [1.002, 10.329, 8.366], [6.763, 3.653, 11.829], [3.392, 6.002, 7.748], [3.493, 7.612, 8.025], [7.579, 4.733, 12.745], [0.441, 7.893, 6.072], [5.853, 1.203, 6.557], [0.282, 7.858, 7.713], [1.754, 5.787, 7.815], [6.083, 5.442, 7.014], [7.858, 6.378, 10.626], [4.843, 8.952, 12.632], [0.398, 6.431, 8.524], [9.341, 2.633, 6.495], [6.203, 4.451, 10.524], [3.788, 2.803, 10.714], [2.081, 8.043, 5.8], [0.166, 2.857, 7.397], [4.703, 9.292, 6.39], [3.052, 4.11, 10.065], [6.062, 10.117, 6.902], [10.09, 9.16, 5.49], [2.846, 3.201, 13.156], [6.029, 2.026, 9.017], [2.705, 5.986, 12.686], [9.2, 10.286, 6.266], [0.849, 9.583, 9.811], [1.54, 3.732, 9.576], [0.498, 9.968, 11.364], [9.614, 5.577, 7.928], [9.958, 0.745, 11.618], [3.98, 2.537, 12.346], [9.728, 2.591, 9.829], [6.267, 6.156, 8.457], [4.271, 6.474, 13.055], [4.55, 5.86, 6.547], [4.157, 0.94, 12.854], [10.116, 6.56, 5.56], [7.469, 5.895, 6.24], [5.995, 3.833, 7.018], [8.076, 2.392, 7.475], [6.43, 0.563, 9.616], [6.706, 10.712, 13.364], [9.087, 5.544, 6.351], [8.881, 1.574, 10.739], [3.85, 4.76, 8.718], [6.894, 7.265, 12.867], [1.719, 7.227, 12.167], [5.355, 7.031, 10.733], [0.216, 7.179, 11.613], [6.465, 2.39, 7.5], [7.852, 2.494, 11.568], [0.294, 6.574, 10.102], [8.022, 6.213, 12.241], [7.054, 5.449, 20.267], [8.86, 1.29, 19.726], [5.254, 1.311, 21.842], [8.746, 2.573, 23.421], [8.878, 8.033, 18.072], [1.788, 6.854, 19.703], [2.381, 1.785, 16.68], [6.992, 3.724, 23.85], [1.634, 1.314, 14.92], [7.002, 9.268, 18.225], [10.492, 5.159, 22.319], [1.64, 10.112, 12.423], [5.253, 6.561, 21.837], [10.499, 1.282, 23.796], [1.742, 1.316, 21.838], [5.248, 7.82, 23.418], [3.257, 10.518, 16.645], [8.656, 2.526, 18.068], [10.501, 8.974, 23.848], [8.749, 9.289, 22.035], [5.25, 9.288, 22.03], [7.159, 10.785, 20.152], [1.829, 8.356, 17.922], [5.246, 2.573, 23.421], [10.438, 2.619, 20.033], [5.325, 6.569, 19.681], [7.148, 8.46, 16.242], [8.753, 6.684, 19.739], [5.452, 10.486, 18.111], [1.743, 2.574, 23.42], [4.02, 2.973, 16.712], [1.743, 4.04, 22.029], [1.745, 7.824, 23.415], [3.269, 10.732, 19.915], [5.128, 7.908, 17.904], [10.526, 9.294, 18.248], [7.002, 1.283, 23.793], [5.246, 4.035, 22.026], [3.495, 6.531, 23.781], [10.498, 10.411, 22.322], [8.741, 6.566, 21.838], [3.494, 5.154, 22.316], [8.743, 4.039, 22.031], [1.737, 6.564, 21.835], [6.963, 7.917, 19.716], [3.442, 5.35, 20.058], [8.714, 10.543, 18.083], [8.396, 6.762, 16.469], [3.63, 5.735, 16.285], [3.496, 8.971, 23.847], [1.616, 5.635, 18.002], [3.483, 4.598, 17.892], [1.019, 0.747, 17.984], [6.996, 6.531, 23.794], [10.463, 5.438, 20.208], [6.996, 8.973, 23.852], [3.716, 9.408, 18.364], [7.001, 10.406, 22.324], [8.754, 1.316, 21.84], [1.574, 1.486, 19.806], [9.72, 1.349, 16.637], [6.994, 5.158, 22.321], [10.261, 9.87, 16.222], [10.493, 3.725, 23.848], [3.496, 1.282, 23.789], [8.747, 7.821, 23.422], [3.495, 3.723, 23.846], [5.336, 5.064, 18.314], [6.901, 5.77, 15.602], [1.748, 9.291, 22.024], [10.492, 6.532, 23.791], [3.499, 10.407, 22.322], [8.782, 5.52, 18.014], [8.743, 9.578, 14.196], [0.454, 3.299, 13.834], [1.914, 5.522, 13.98], [10.396, 4.105, 18.433], [10.462, 10.522, 20.123], [11.034, 2.977, 16.576], [10.567, 7.915, 19.83], [2.737, 10.096, 14.303], [10.055, 8.657, 11.732], [10.018, 6.828, 15.457], [3.542, 7.91, 19.857], [8.724, 1.749, 15.078], [5.151, 7.165, 15.809], [5.34, 2.156, 19.483], [2.459, 2.896, 18.725], [6.476, 3.289, 15.647], [1.734, 6.795, 15.917]]}, "run_times": ["melt and quench of 2 cells with the learned potential PET-MAD, 64 runs (162 atoms): 2,029 to 4,530 s each on 4 vCPUs (AMD EPYC, Intel Xeon).", "r²SCAN relaxation, 128 runs (162 atoms): 105 to 1,453 s each on 16 vCPUs (AMD EPYC, Intel Xeon).", "HSE06 single point, 4 runs (162 atoms): 361 to 460 s each on 16 vCPUs (AMD EPYC)."]}